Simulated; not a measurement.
{"formula": "C12H14CuN4O5", "space_group": "C2", "property": "altermagnetism and spin splitting", "method": {"name": "r²SCAN+rVV10", "program": "dft", "known_error": "Its classing of a given order agreed with a second analysis for all 137 antiferromagnets in our tests, so it is as sure as the calculated order and structure."}, "notes": ["The remaining notes are on the crystal's structure and ground state.", "r²SCAN binds monovalent Cu in oxides too weakly against divalent Cu and the metal, by about 0.1 eV for each Cu atom in our test against measurement. So it makes Cu₂O unstable against CuO and Cu, though the real one is stable.", "Without a U, the gap in r²SCAN+rVV10 of a compound with moments on an open d shell can be several times too narrow.", "r²SCAN+rVV10 can choose the wrong magnetic order, or give one to a crystal that really has none."], "values": {"is_altermagnet": false, "largest_spin_moment_within_a_sphere_μB": 0.66}, "structure": {"cell": {"a": 16.596, "b": 6.108, "c": 6.791, "beta": 107.47}, "sites": [["Cu", "2a", 0, 0.0114, 0], ["C", "4c", 0.0052, 0.8362, 0.3897], ["C", "4c", 0.1588, 0.7835, 0.0741], ["C", "4c", 0.1732, 0.1149, 0.2432], ["C", "4c", 0.2029, 0.3912, 0.7129], ["C", "4c", 0.2416, 0.5832, 0.6679], ["C", "4c", 0.2432, 0.7377, 0.156], ["O", "2a", 0, 0.3767, 0], ["O", "4c", 0.0122, 0.012, 0.7129], ["O", "4c", 0.0286, 0.6616, 0.3305], ["N", "4c", 0.1197, 0.3572, 0.6368], ["N", "4c", 0.1228, 0.9699, 0.1138], ["H", "4c", 0.0082, 0.4734, 0.1185], ["H", "4c", 0.0826, 0.4661, 0.5364], ["H", "4c", 0.0916, 0.2222, 0.673], ["H", "4c", 0.1171, 0.6672, 0.972], ["H", "4c", 0.1427, 0.2625, 0.2731], ["H", "4c", 0.2042, 0.7073, 0.5667], ["H", "4c", 0.2319, 0.0846, 0.8814]], "relaxed_in": "r²SCAN+rVV10", "starting_structure": "a measured one from the Crystallography Open Database"}, "ground_state": {"method": "r²SCAN+rVV10", "program": "dft", "energy_above_hull_meV_per_atom": 169, "magnetic_order": "antiferromagnetic"}, "notes_on_the_results": {"notes": ["In the calculated order, spins are parallel out to 6.11 Å, and opposed in all of the Cu–Cu pairs at 6.79 Å and in none at 8.84 Å. The real crystal's pattern can be another.", "It isn't an altermagnet, since a translation takes one spin's atoms to the other's, which makes the two spins' bands the same at every k-point. None of the orders that were searched is one."]}}